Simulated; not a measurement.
{"formula": "Sn4AsTe2Se", "space_group": "P2/m", "property": "orbital make-up of the electronic states", "method": {"name": "r²SCAN+rVV10, with Löwdin's projections of the states", "program": "our DFT code", "known_error": "In our tests on 61 crystals, our DFT code and VASP agreed within 0.05 eV on a centre and 1 point on a share nine times in ten, but another choice of orbitals often changes a share by 10 to 60% of itself, and typically moves a centre by 0.1 eV, or by 0.3 for an early metal's d and 0.7 for a metal's p."}, "notes": ["Our DFT code projects the states on free atoms' orbitals, made orthogonal by Löwdin's method, and our own script averages over energy, so counts and shares are approximate.", "A shell's centre is the mean energy of the middle 80% of its filled states, over all its element's atoms, and its marks are the means around their 10% and 90% points. Its count includes its share of the bonds, so a formally empty shell has one too.", "Energies are from the Fermi level, and states are counted down to −17 eV. A shell may have gaps between its marks, so its centre is a mean and needn't be a level. Weight in a distant band can pull a mark far out, and the centre too.", "Densities of states are of both spins, and are converged to about 5%, except beside narrow peaks and in dips. Those at the Fermi level are averaged over about 0.1 eV, so beside a steep edge they take in its tail.", "The rest of the states lies in shells that aren't named, such as most elements' outer s, or in no orbital, as between the atoms.", "These states are calculated without spin–orbit coupling, which would split Se 4p, Sn 5p and Te 5p."], "structure": {"cell": {"a": 7.442, "b": 4.258, "c": 7.489, "beta": 109.15}, "sites": [["Sn", "2m", 0.2511, 0, 0.7701], ["Sn", "2n", 0.2348, 0.5, 0.2256], ["As", "1a", 0, 0, 0], ["Te", "1f", 0, 0.5, 0.5], ["Te", "1g", 0.5, 0, 0.5], ["Se", "1e", 0.5, 0.5, 0]], "relaxed_in": "r²SCAN+rVV10", "starting_structure": "a calculated one from the Alexandria database"}, "values": {"filled_shells": {"Sn 5s": {"electrons_per_atom": 1.8, "centre_eV": -6.27, "lower_mark_eV": -9.6, "upper_mark_eV": -1.0}, "Sn 5p": {"electrons_per_atom": 2.0, "centre_eV": null, "lower_mark_eV": null, "upper_mark_eV": -1.0}, "As 4s": {"electrons_per_atom": 1.7, "centre_eV": -10.65, "lower_mark_eV": -12.0, "upper_mark_eV": -5.3}, "As 4p": {"electrons_per_atom": 3.6, "centre_eV": -3.0, "lower_mark_eV": -7.3, "upper_mark_eV": -0.6}, "Te 5s": {"electrons_per_atom": 1.8, "centre_eV": -11.43, "lower_mark_eV": -12.4, "upper_mark_eV": -7.2}, "Te 5p": {"electrons_per_atom": 4.3, "centre_eV": -2.98, "lower_mark_eV": -6.6, "upper_mark_eV": -0.9}, "Se 4p": {"electrons_per_atom": 4.5, "centre_eV": -3.48, "lower_mark_eV": -6.9, "upper_mark_eV": -1.2}}, "states_at_the_fermi_level_per_eV_per_atom": 0.33, "mean_states_per_eV_per_atom_in_ranges_from_the_fermi_level": {"−1.5 to 0 eV": 0.44, "−0.3 to 0 eV": 0.49, "0 to 0.3 eV": 0.3, "0 to 1.5 eV": 0.27}, "shares_at_the_fermi_level_percent": {"Sn 5p": 24, "Te 5p": 23, "Sn 5s": 23, "As 4p": 18, "Se 4p": 7, "Te 5s": 1, "As 4s": 1, "the rest": 3}, "states_at_the_fermi_level_per_eV_per_atom_of_its_element": {"Sn 5s": 0.15, "Sn 5p": 0.16, "As 4s": 0.023, "As 4p": 0.47, "Te 5s": 0.016, "Te 5p": 0.31, "Se 4p": 0.19}}, "ground_state": {"method": "r²SCAN+rVV10", "program": "our DFT code", "energy_above_hull_meV_per_atom": 41, "magnetic_order": "none"}, "notes_on_the_results": {"notes": ["Part of Sn 5p lies far down, among the s bands, which pull its lower mark down to −11.4 eV, and can pull its centre too, which comes out at −4.02 eV, so neither is given as a value.", "Within 1.5 eV of the Fermi level the density of states, per eV and atom and averaged over about 0.1 eV, is highest (0.70) at +1.40 eV. Within 1.5 eV of the Fermi level it is lowest (0.027) at +0.65 eV."]}, "run_times": {"this_property": ["Our DFT code, r²SCAN+rVV10 single point with density of states (8 atoms, 200 k-points, 1,600-point k-mesh for the density of states): 45 s on 16 vCPUs (AMD EPYC)."]}}